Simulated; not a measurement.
{"formula": "Mo2Rh6Pt", "space_group": "Fmmm", "property": "Bader charges", "method": {"name": "r²SCAN, with Bader's analysis of the density", "program": "our DFT code", "known_error": "In our tests on over 100 crystals, our DFT code's and VASP's mean charges of an element differed by 0.01 e in the median, and by about 0.3 e at most, in perchlorates, where our DFT code's match a calculation with all the electrons."}, "notes": ["Sites are numbered by element in the order of the structure's list, and are given only where an element's atoms differ by 0.05 e or more.", "A Bader charge is not an oxidation state: in a salt it's usually smaller, and in an alloy it also counts how the atoms share the space.", "Our own script averages the atoms' charges, and gives any maximum of the density on a bond between two like atoms of a non-metal or metalloid to those atoms.", "Electrons between the atoms, as in an electride, count as an atom's unless the density has a maximum there.", "The values leave out spin–orbit coupling."], "structure": {"cell": {"a": 3.871, "b": 11.408, "c": 11.612}, "sites": [["Mo", "8i", 0, 0, 0.3359], ["Rh", "8h", 0, 0.3326, 0], ["Rh", "16m", 0, 0.1618, 0.1699], ["Pt", "4a", 0, 0, 0]], "relaxed_in": "r²SCAN", "starting_structure": "a calculated one from the Alexandria database"}, "values": {"mean_charges_e": {"Mo": 0.97, "Rh": -0.22, "Pt": -0.61}, "charges_of_unlike_sites_e": {"Rh1": -0.18, "Rh2": -0.25}, "mean_basin_volumes_Å3": {"Mo": 12.4, "Rh": 14.5, "Pt": 16.1}}, "ground_state": {"method": "r²SCAN", "program": "our DFT code", "energy_above_hull_meV_per_atom": 72, "magnetic_order": "none"}, "run_times": {"this_property": ["Our DFT code, r²SCAN single point with Bader charges (9 atoms, 648 k-points): 37 s on 4 vCPUs (Intel Xeon)."]}}